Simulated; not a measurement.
{"material": "amorphous Ba₂La₂O₅ on 4H-SiC", "family": "amorphous insulators on GaN and silicon carbide", "design": {"channel": "4H-SiC", "host": "Ba", "guest": "La", "share": 0.5, "nitrogen": 0}, "what": "one periodic stack of partly crystallised Ba₂La₂O₅ and 4H-SiC(0001), with two interfaces", "formula": "Ba18La18C120H24O57Si120", "method": "Quenched from the melt with the learned potential PET-MAD, and partly relaxed in r²SCAN with the channel's inner planes held. The barriers use this stack's line-up, HSE06 edges for the channel, and dielectric-dependent PBE0 edges for the vibrating glass. The channel is two mirrored halves, whose backs are capped with hydrogen and face each other across a gap.", "check_against_measurements": {"summary": "Barriers for holes were compared with 18 photoemission values from three groups, mostly of simple oxides on GaN. A change of insulator within one group's values was 0.63 eV off, against 1.03 eV for predicting no change, but among the metal oxides alone it was hardly better than predicting no change. Barriers for electrons failed the same check (1.6 eV off, no better than no change), and oxynitrides, the interface's own dipole and the other properties are unchecked.", "properties": {"barrier for holes": {"bar": "missed, with an error in a change of 0.63 eV, where 0.5 was allowed and predicting no change gives 1.03", "least_change_taken_as_resolved": "0.65 eV"}}, "failed": {"barrier for electrons": "an error in a change of 1.63 eV, against a bar of 0.50 and 1.60 for predicting no change"}}, "known_limit": "Against 12 measured cases on GaN and SiC, ten of this method's conduction edges were within about 0.8 eV, as often high as low. MgO's was about 3 eV too low, and that of an oxide of Al and Ti 1.5 eV too high. So a change in the barrier for electrons between insulators was no better than predicting none.", "caveats": ["By our own rule, a cell is partly crystallised if its cations' strongest Bragg peak is over half a perfect crystal's. Glassy ones have 0.15 to 0.4 of it, and some lie between.", "The hybrid's gaps of these glasses can miss those of real films by about 2 eV either way. Silica's is 9.9 eV against a measured 8.9 (Afanas'ev and Stesmans, 2000), and MgO's barriers on GaN are 2.3 eV for holes and 0.1 for electrons, against a measured 1.2 and 2.8 (Supardan and colleagues, 2019)."], "quench_ps": 13.8, "partly_crystallised": true, "strongest_bragg_peak_of_the_cations": 0.574, "barriers_ev": {"electrons": -0.767, "holes": 1.874}, "r2scan_gap_at_one_k_point_ev": 1.588, "largest_force_left_ev_angstrom": 0.098, "structure_from_learned_potential": {"lattice_angstrom": [[9.228, 5.328, 0.0], [-9.228, 5.328, 0.0], [0.0, 0.0, 49.293]], "sites_fractional": [["Si", 0.0073, 0.5079, 0.5577], ["Si", 0.1691, 0.8394, 0.5581], ["Si", 0.9991, 0.0066, 0.5578], ["Si", 0.1669, 0.3351, 0.5455], ["Si", 0.3377, 0.6668, 0.5564], ["Si", 0.3333, 0.1701, 0.5558], ["Si", 0.4991, 0.4958, 0.5563], ["Si", 0.6691, 0.8394, 0.5574], ["Si", 0.5008, 0.0001, 0.557], ["Si", 0.6622, 0.3304, 0.5564], ["Si", 0.8321, 0.6679, 0.5579], ["Si", 0.8347, 0.171, 0.5571], ["C", 0.1713, 0.672, 0.5442], ["C", 0.3344, 0.0027, 0.5439], ["C", 0.1659, 0.1669, 0.5422], ["C", 0.336, 0.5013, 0.5421], ["C", 0.5014, 0.8343, 0.5436], ["C", 0.4998, 0.3333, 0.5425], ["C", 0.6657, 0.6681, 0.5445], ["C", 0.834, 0.0044, 0.5437], ["C", 0.6673, 0.1669, 0.5436], ["C", 0.8349, 0.5009, 0.5449], ["C", 1.0, 0.8368, 0.5451], ["C", 0.0003, 0.338, 0.5433], ["Si", 0.1673, 0.6685, 0.5055], ["Si", 0.3337, 0.0001, 0.5054], ["Si", 0.1663, 0.1651, 0.5038], ["Si", 0.3351, 0.5015, 0.5037], ["Si", 0.5004, 0.834, 0.5053], ["Si", 0.5005, 0.3333, 0.5047], ["Si", 0.667, 0.6671, 0.5057], ["Si", 0.8327, 0.0, 0.5054], ["Si", 0.6662, 0.166, 0.5053], ["Si", 0.8337, 0.5007, 0.5058], ["Si", 0.9995, 0.8336, 0.506], ["Si", 0.9984, 0.3341, 0.5041], ["C", 0.1667, 0.5, 0.4922], ["C", 0.3333, 0.8333, 0.4922], ["C", 0.1667, 1.0, 0.4922], ["C", 0.3333, 0.3333, 0.4922], ["C", 0.5, 0.6667, 0.4922], ["C", 0.5, 0.1667, 0.4922], ["C", 0.6667, 0.5, 0.4922], ["C", 0.8333, 0.8333, 0.4922], ["C", 0.6667, 1.0, 0.4922], ["C", 0.8333, 0.3333, 0.4922], ["C", 0.0, 0.6667, 0.4922], ["C", 0.0, 0.1667, 0.4922], ["Si", 0.1667, 0.5, 0.4538], ["Si", 0.3333, 0.8333, 0.4538], ["Si", 0.1667, 1.0, 0.4538], ["Si", 0.3333, 0.3333, 0.4538], ["Si", 0.5, 0.6667, 0.4538], ["Si", 0.5, 0.1667, 0.4538], ["Si", 0.6667, 0.5, 0.4538], ["Si", 0.8333, 0.8333, 0.4538], ["Si", 0.6667, 1.0, 0.4538], ["Si", 0.8333, 0.3333, 0.4538], ["Si", 0.0, 0.6667, 0.4538], ["Si", 0.0, 0.1667, 0.4538], ["C", 0.1667, 0.6667, 0.441], ["C", 0.3333, 0.0, 0.441], ["C", 0.1667, 0.1667, 0.441], ["C", 0.3333, 0.5, 0.441], ["C", 0.5, 0.8333, 0.441], ["C", 0.5, 0.3333, 0.441], ["C", 0.6667, 0.6667, 0.441], ["C", 0.8333, 0.0, 0.441], ["C", 0.6667, 0.1667, 0.441], ["C", 0.8333, 0.5, 0.441], ["C", 0.0, 0.8333, 0.441], ["C", 0.0, 0.3333, 0.441], ["Si", 0.1667, 0.6667, 0.4027], ["Si", 0.3333, 0.0, 0.4027], ["Si", 0.1667, 0.1667, 0.4027], ["Si", 0.3333, 0.5, 0.4027], ["Si", 0.5, 0.8333, 0.4027], ["Si", 0.5, 0.3333, 0.4027], ["Si", 0.6667, 0.6667, 0.4027], ["Si", 0.8333, 0.0, 0.4027], ["Si", 0.6667, 0.1667, 0.4027], ["Si", 0.8333, 0.5, 0.4027], ["Si", 0.0, 0.8333, 0.4027], ["Si", 0.0, 0.3333, 0.4027], ["C", 1.0, 0.5, 0.39], ["C", 0.1667, 0.8333, 0.39], ["C", 0.0, 0.0, 0.39], ["C", 0.1667, 0.3333, 0.39], ["C", 0.3333, 0.6667, 0.39], ["C", 0.3333, 0.1667, 0.39], ["C", 0.5, 0.5, 0.39], ["C", 0.6667, 0.8333, 0.39], ["C", 0.5, 1.0, 0.39], ["C", 0.6667, 0.3333, 0.39], ["C", 0.8333, 0.6667, 0.39], ["C", 0.8333, 0.1667, 0.39], ["Si", 1.0, 0.5, 0.3516], ["Si", 0.1667, 0.8333, 0.3516], ["Si", 0.0, 0.0, 0.3516], ["Si", 0.1667, 0.3333, 0.3516], ["Si", 0.3333, 0.6667, 0.3516], ["Si", 0.3333, 0.1667, 0.3516], ["Si", 0.5, 0.5, 0.3516], ["Si", 0.6667, 0.8333, 0.3516], ["Si", 0.5, 1.0, 0.3516], ["Si", 0.6667, 0.3333, 0.3516], ["Si", 0.8333, 0.6667, 0.3516], ["Si", 0.8333, 0.1667, 0.3516], ["C", 0.1667, 0.6667, 0.3388], ["C", 0.3333, 0.0, 0.3388], ["C", 0.1667, 0.1667, 0.3388], ["C", 0.3333, 0.5, 0.3388], ["C", 0.5, 0.8333, 0.3388], ["C", 0.5, 0.3333, 0.3388], ["C", 0.6667, 0.6667, 0.3388], ["C", 0.8333, 0.0, 0.3388], ["C", 0.6667, 0.1667, 0.3388], ["C", 0.8333, 0.5, 0.3388], ["C", 0.0, 0.8333, 0.3388], ["C", 0.0, 0.3333, 0.3388], ["H", 0.1667, 0.6667, 0.3171], ["H", 0.3333, 0.0, 0.3171], ["H", 0.1667, 0.1667, 0.3171], ["H", 0.3333, 0.5, 0.3171], ["H", 0.5, 0.8333, 0.3171], ["H", 0.5, 0.3333, 0.3171], ["H", 0.6667, 0.6667, 0.3171], ["H", 0.8333, 0.0, 0.3171], ["H", 0.6667, 0.1667, 0.3171], ["H", 0.8333, 0.5, 0.3171], ["H", 0.0, 0.8333, 0.3171], ["H", 0.0, 0.3333, 0.3171], ["Si", 0.0011, 0.5124, 0.0005], ["Si", 0.174, 0.8401, 0.9981], ["Si", 0.0, 0.0008, 0.9971], ["Si", 0.1598, 0.3395, 0.9988], ["Si", 0.3301, 0.6705, 0.9993], ["Si", 0.3353, 0.1719, 0.9999], ["Si", 0.4945, 0.5006, 0.9982], ["Si", 0.6649, 0.8334, 0.9994], ["Si", 0.5005, 0.0008, 0.0062], ["Si", 0.6654, 0.333, 0.9989], ["Si", 0.8254, 0.6634, 0.9986], ["Si", 0.8293, 0.1626, 0.0006], ["C", 0.1682, 0.6736, 0.0134], ["C", 0.3339, 0.0048, 0.0137], ["C", 0.165, 0.1699, 0.0112], ["C", 0.3299, 0.5021, 0.0121], ["C", 0.4998, 0.8333, 0.0136], ["C", 0.5011, 0.337, 0.0123], ["C", 0.6619, 0.6663, 0.0123], ["C", 0.834, 0.9988, 0.0125], ["C", 0.6674, 0.1696, 0.0138], ["C", 0.829, 0.5003, 0.0127], ["C", 0.9999, 0.8333, 0.0105], ["C", 0.9939, 0.3366, 0.0125], ["Si", 0.1668, 0.6679, 0.051], ["Si", 0.3329, 0.0004, 0.0517], ["Si", 0.166, 0.1672, 0.0501], ["Si", 0.3327, 0.5001, 0.0504], ["Si", 0.5, 0.8327, 0.0517], ["Si", 0.5005, 0.3347, 0.0506], ["Si", 0.6658, 0.6663, 0.0505], ["Si", 0.8341, 0.9994, 0.0507], ["Si", 0.6672, 0.1678, 0.0519], ["Si", 0.8322, 0.5001, 0.0508], ["Si", 0.9999, 0.8331, 0.0498], ["Si", 0.9992, 0.3341, 0.0507], ["C", 0.1667, 0.5, 0.0637], ["C", 0.3333, 0.8333, 0.0637], ["C", 0.1667, 1.0, 0.0637], ["C", 0.3333, 0.3333, 0.0637], ["C", 0.5, 0.6667, 0.0637], ["C", 0.5, 0.1667, 0.0637], ["C", 0.6667, 0.5, 0.0637], ["C", 0.8333, 0.8333, 0.0637], ["C", 0.6667, 1.0, 0.0637], ["C", 0.8333, 0.3333, 0.0637], ["C", 0.0, 0.6667, 0.0637], ["C", 0.0, 0.1667, 0.0637], ["Si", 0.1667, 0.5, 0.1022], ["Si", 0.3333, 0.8333, 0.1022], ["Si", 0.1667, 1.0, 0.1022], ["Si", 0.3333, 0.3333, 0.1022], ["Si", 0.5, 0.6667, 0.1022], ["Si", 0.5, 0.1667, 0.1022], ["Si", 0.6667, 0.5, 0.1022], ["Si", 0.8333, 0.8333, 0.1022], ["Si", 0.6667, 1.0, 0.1022], ["Si", 0.8333, 0.3333, 0.1022], ["Si", 0.0, 0.6667, 0.1022], ["Si", 0.0, 0.1667, 0.1022], ["C", 0.1667, 0.6667, 0.115], ["C", 0.3333, 0.0, 0.115], ["C", 0.1667, 0.1667, 0.115], ["C", 0.3333, 0.5, 0.115], ["C", 0.5, 0.8333, 0.115], ["C", 0.5, 0.3333, 0.115], ["C", 0.6667, 0.6667, 0.115], ["C", 0.8333, 0.0, 0.115], ["C", 0.6667, 0.1667, 0.115], ["C", 0.8333, 0.5, 0.115], ["C", 0.0, 0.8333, 0.115], ["C", 0.0, 0.3333, 0.115], ["Si", 0.1667, 0.6667, 0.1532], ["Si", 0.3333, 0.0, 0.1532], ["Si", 0.1667, 0.1667, 0.1532], ["Si", 0.3333, 0.5, 0.1532], ["Si", 0.5, 0.8333, 0.1532], ["Si", 0.5, 0.3333, 0.1532], ["Si", 0.6667, 0.6667, 0.1532], ["Si", 0.8333, 0.0, 0.1532], ["Si", 0.6667, 0.1667, 0.1532], ["Si", 0.8333, 0.5, 0.1532], ["Si", 0.0, 0.8333, 0.1532], ["Si", 0.0, 0.3333, 0.1532], ["C", 1.0, 0.5, 0.1659], ["C", 0.1667, 0.8333, 0.1659], ["C", 0.0, 0.0, 0.1659], ["C", 0.1667, 0.3333, 0.1659], ["C", 0.3333, 0.6667, 0.1659], ["C", 0.3333, 0.1667, 0.1659], ["C", 0.5, 0.5, 0.1659], ["C", 0.6667, 0.8333, 0.1659], ["C", 0.5, 1.0, 0.1659], ["C", 0.6667, 0.3333, 0.1659], ["C", 0.8333, 0.6667, 0.1659], ["C", 0.8333, 0.1667, 0.1659], ["Si", 1.0, 0.5, 0.2043], ["Si", 0.1667, 0.8333, 0.2043], ["Si", 0.0, 0.0, 0.2043], ["Si", 0.1667, 0.3333, 0.2043], ["Si", 0.3333, 0.6667, 0.2043], ["Si", 0.3333, 0.1667, 0.2043], ["Si", 0.5, 0.5, 0.2043], ["Si", 0.6667, 0.8333, 0.2043], ["Si", 0.5, 1.0, 0.2043], ["Si", 0.6667, 0.3333, 0.2043], ["Si", 0.8333, 0.6667, 0.2043], ["Si", 0.8333, 0.1667, 0.2043], ["C", 0.1667, 0.6667, 0.2171], ["C", 0.3333, 0.0, 0.2171], ["C", 0.1667, 0.1667, 0.2171], ["C", 0.3333, 0.5, 0.2171], ["C", 0.5, 0.8333, 0.2171], ["C", 0.5, 0.3333, 0.2171], ["C", 0.6667, 0.6667, 0.2171], ["C", 0.8333, 0.0, 0.2171], ["C", 0.6667, 0.1667, 0.2171], ["C", 0.8333, 0.5, 0.2171], ["C", 0.0, 0.8333, 0.2171], ["C", 0.0, 0.3333, 0.2171], ["H", 0.1667, 0.6667, 0.2388], ["H", 0.3333, 0.0, 0.2388], ["H", 0.1667, 0.1667, 0.2388], ["H", 0.3333, 0.5, 0.2388], ["H", 0.5, 0.8333, 0.2388], ["H", 0.5, 0.3333, 0.2388], ["H", 0.6667, 0.6667, 0.2388], ["H", 0.8333, 0.0, 0.2388], ["H", 0.6667, 0.1667, 0.2388], ["H", 0.8333, 0.5, 0.2388], ["H", 0.0, 0.8333, 0.2388], ["H", 0.0, 0.3333, 0.2388], ["O", 0.4219, 0.1308, 0.838], ["O", 0.7209, 0.5531, 0.7826], ["Ba", 0.8621, 0.7102, 0.7056], ["O", 0.8074, 0.1438, 0.9679], ["O", 0.3745, 0.7919, 0.7202], ["Ba", 0.9879, 0.8709, 0.6265], ["O", 0.3335, 0.6895, 0.9674], ["O", 0.6583, 0.4263, 0.7147], ["O", 0.0578, 0.9805, 0.7076], ["O", 0.8801, 0.1982, 0.7148], ["La", 0.376, 0.2843, 0.8683], ["O", 0.6424, 0.9664, 0.8425], ["O", 0.3454, 0.3125, 0.782], ["O", 0.5021, 0.996, 0.5901], ["O", 0.5084, 0.4542, 0.8366], ["La", 0.7314, 0.7809, 0.7843], ["Ba", 0.6586, 0.9333, 0.7072], ["Ba", 0.6573, 0.7166, 0.8609], ["La", 0.8214, 0.4674, 0.6184], ["O", 0.0709, 0.6746, 0.6548], ["O", 0.8489, 0.1918, 0.5898], ["O", 0.3189, 0.1766, 0.5882], ["O", 0.0071, 0.5409, 0.9681], ["O", 0.9462, 0.4242, 0.8468], ["La", 0.0572, 0.1465, 0.6787], ["O", 0.7452, 0.7577, 0.9104], ["Ba", 0.8702, 0.1784, 0.8176], ["O", 0.4697, 0.72, 0.7941], ["O", 0.0238, 0.5142, 0.5907], ["O", 0.0306, 0.6196, 0.7283], ["O", 0.6754, 0.8536, 0.5906], ["La", 0.4701, 0.0628, 0.9457], ["Ba", 0.2495, 0.5539, 0.6843], ["O", 0.3491, 0.1699, 0.9672], ["O", 0.4212, 0.4578, 0.9], ["O", 0.2724, 0.3528, 0.7061], ["Ba", 0.8254, 0.3805, 0.7478], ["La", 0.2226, 0.6898, 0.7568], ["O", 0.2457, 0.1275, 0.6516], ["La", 0.1194, 0.4359, 0.8723], ["Ba", 0.1919, 0.3241, 0.6112], ["Ba", 0.2413, 0.8965, 0.6883], ["O", 0.4796, 0.4788, 0.5888], ["O", 0.1619, 0.7726, 0.8], ["O", 0.139, 0.3477, 0.9664], ["La", 0.4329, 0.1212, 0.6208], ["Ba", 0.1185, 0.9908, 0.8148], ["La", 0.3061, 0.4753, 0.809], ["O", 0.8278, 0.4599, 0.9128], ["La", 0.7127, 0.0468, 0.6238], ["La", 0.809, 0.9729, 0.9328], ["O", 0.8759, 0.7597, 0.8267], ["O", 0.7592, 0.3162, 0.7975], ["O", 0.662, 0.3123, 0.9656], ["O", 0.9297, 0.014, 0.7868], ["Ba", 0.8673, 0.3763, 0.6807], ["O", 0.3466, 0.6455, 0.5887], ["O", 0.3979, 0.5417, 0.6476], ["Ba", 0.4586, 0.6817, 0.9296], ["O", 0.9947, 0.2514, 0.9059], ["O", 0.2081, 0.8679, 0.9658], ["O", 0.408, 0.9157, 0.6465], ["O", 0.8227, 0.6616, 0.5913], ["O", 0.8042, 0.6451, 0.966], ["O", 0.8137, 0.965, 0.6565], ["O", 0.6564, 0.8335, 0.9667], ["O", 0.1349, 0.4567, 0.7757], ["La", 0.5448, 0.3171, 0.8037], ["O", 0.1723, 0.291, 0.8453], ["Ba", 0.2236, 0.2438, 0.9341], ["La", 0.5929, 0.651, 0.6203], ["O", 0.6434, 0.318, 0.5893], ["O", 0.6115, 0.0069, 0.9177], ["O", 0.0092, 0.0343, 0.5899], ["O", 0.6978, 0.7647, 0.7381], ["La", 0.6334, 0.4726, 0.9309], ["O", 0.175, 0.8459, 0.5915], ["O", 0.722, 0.5717, 0.6474], ["O", 0.4798, 0.2136, 0.9092], ["La", 0.2436, 0.7198, 0.6209], ["O", 0.6726, 0.2404, 0.6441], ["O", 0.485, 0.4926, 0.9651], ["Ba", 0.0013, 0.7387, 0.934], ["La", 0.9153, 0.3477, 0.9411], ["Ba", 0.6738, 0.1868, 0.8789], ["O", 0.9971, 0.0008, 0.9638], ["Ba", 0.4843, 0.3684, 0.6731], ["O", 0.3192, 0.6379, 0.8486], ["La", 0.9239, 0.5817, 0.8135], ["Ba", 0.4944, 0.4875, 0.7408], ["O", 0.0457, 0.3326, 0.6549], ["La", 0.4162, 0.8534, 0.8265], ["Ba", 0.0864, 0.1963, 0.7479]]}, "structure_after_r2scan": {"lattice_angstrom": [[9.228, 5.328, 0.0], [-9.228, 5.328, 0.0], [0.0, 0.0, 49.293]], "sites_fractional": [["Si", 0.0048, 0.5049, 0.5572], ["Si", 0.1711, 0.8365, 0.5582], ["Si", 0.9975, 0.0027, 0.5578], ["Si", 0.1676, 0.3344, 0.5459], ["Si", 0.3376, 0.6656, 0.5561], ["Si", 0.3344, 0.1685, 0.5558], ["Si", 0.4992, 0.4943, 0.5563], ["Si", 0.6684, 0.8346, 0.5571], ["Si", 0.505, 0.9986, 0.5565], ["Si", 0.6618, 0.3279, 0.5561], ["Si", 0.8308, 0.6633, 0.5582], ["Si", 0.8362, 0.17, 0.556], ["C", 0.1704, 0.6695, 0.5442], ["C", 0.3362, 0.0011, 0.5442], ["C", 0.1655, 0.1654, 0.5426], ["C", 0.336, 0.5, 0.5421], ["C", 0.5019, 0.8319, 0.5433], ["C", 0.4996, 0.332, 0.5424], ["C", 0.6662, 0.6656, 0.5444], ["C", 0.8335, 0.0014, 0.5435], ["C", 0.6686, 0.1661, 0.543], ["C", 0.8338, 0.4984, 0.5445], ["C", 0.0005, 0.834, 0.5456], ["C", 0.0015, 0.3373, 0.5427], ["Si", 0.1673, 0.6681, 0.5056], ["Si", 0.3343, 1.0, 0.5056], ["Si", 0.1662, 0.1651, 0.5039], ["Si", 0.3349, 0.501, 0.5037], ["Si", 0.5004, 0.8335, 0.5052], ["Si", 0.5005, 0.3331, 0.5048], ["Si", 0.667, 0.6664, 0.5057], ["Si", 0.8325, 0.9993, 0.5054], ["Si", 0.6664, 0.1659, 0.5051], ["Si", 0.8334, 0.5002, 0.5058], ["Si", 0.9995, 0.8329, 0.5062], ["Si", 0.999, 0.3341, 0.5039], ["C", 0.1667, 0.5, 0.4922], ["C", 0.3333, 0.8333, 0.4922], ["C", 0.1667, 1.0, 0.4922], ["C", 0.3333, 0.3333, 0.4922], ["C", 0.5, 0.6667, 0.4922], ["C", 0.5, 0.1667, 0.4922], ["C", 0.6667, 0.5, 0.4922], ["C", 0.8333, 0.8333, 0.4922], ["C", 0.6667, 1.0, 0.4922], ["C", 0.8333, 0.3333, 0.4922], ["C", 0.0, 0.6667, 0.4922], ["C", 0.0, 0.1667, 0.4922], ["Si", 0.1667, 0.5, 0.4538], ["Si", 0.3333, 0.8333, 0.4538], ["Si", 0.1667, 1.0, 0.4538], ["Si", 0.3333, 0.3333, 0.4538], ["Si", 0.5, 0.6667, 0.4538], ["Si", 0.5, 0.1667, 0.4538], ["Si", 0.6667, 0.5, 0.4538], ["Si", 0.8333, 0.8333, 0.4538], ["Si", 0.6667, 1.0, 0.4538], ["Si", 0.8333, 0.3333, 0.4538], ["Si", 0.0, 0.6667, 0.4538], ["Si", 0.0, 0.1667, 0.4538], ["C", 0.1667, 0.6667, 0.441], ["C", 0.3333, 0.0, 0.441], ["C", 0.1667, 0.1667, 0.441], ["C", 0.3333, 0.5, 0.441], ["C", 0.5, 0.8333, 0.441], ["C", 0.5, 0.3333, 0.441], ["C", 0.6667, 0.6667, 0.441], ["C", 0.8333, 0.0, 0.441], ["C", 0.6667, 0.1667, 0.441], ["C", 0.8333, 0.5, 0.441], ["C", 0.0, 0.8333, 0.441], ["C", 0.0, 0.3333, 0.441], ["Si", 0.1667, 0.6667, 0.4027], ["Si", 0.3333, 0.0, 0.4027], ["Si", 0.1667, 0.1667, 0.4027], ["Si", 0.3333, 0.5, 0.4027], ["Si", 0.5, 0.8333, 0.4027], ["Si", 0.5, 0.3333, 0.4027], ["Si", 0.6667, 0.6667, 0.4027], ["Si", 0.8333, 0.0, 0.4027], ["Si", 0.6667, 0.1667, 0.4027], ["Si", 0.8333, 0.5, 0.4027], ["Si", 0.0, 0.8333, 0.4027], ["Si", 0.0, 0.3333, 0.4027], ["C", 1.0, 0.5, 0.39], ["C", 0.1667, 0.8333, 0.39], ["C", 0.0, 0.0, 0.39], ["C", 0.1667, 0.3333, 0.39], ["C", 0.3333, 0.6667, 0.39], ["C", 0.3333, 0.1667, 0.39], ["C", 0.5, 0.5, 0.39], ["C", 0.6667, 0.8333, 0.39], ["C", 0.5, 1.0, 0.39], ["C", 0.6667, 0.3333, 0.39], ["C", 0.8333, 0.6667, 0.39], ["C", 0.8333, 0.1667, 0.39], ["Si", 1.0, 0.5, 0.3516], ["Si", 0.1667, 0.8333, 0.3516], ["Si", 0.0, 0.0, 0.3516], ["Si", 0.1667, 0.3333, 0.3516], ["Si", 0.3333, 0.6667, 0.3516], ["Si", 0.3333, 0.1667, 0.3516], ["Si", 0.5, 0.5, 0.3516], ["Si", 0.6667, 0.8333, 0.3516], ["Si", 0.5, 1.0, 0.3516], ["Si", 0.6667, 0.3333, 0.3516], ["Si", 0.8333, 0.6667, 0.3516], ["Si", 0.8333, 0.1667, 0.3516], ["C", 0.1667, 0.6667, 0.3388], ["C", 0.3333, 0.0, 0.3388], ["C", 0.1667, 0.1667, 0.3388], ["C", 0.3333, 0.5, 0.3388], ["C", 0.5, 0.8333, 0.3388], ["C", 0.5, 0.3333, 0.3388], ["C", 0.6667, 0.6667, 0.3388], ["C", 0.8333, 0.0, 0.3388], ["C", 0.6667, 0.1667, 0.3388], ["C", 0.8333, 0.5, 0.3388], ["C", 0.0, 0.8333, 0.3388], ["C", 0.0, 0.3333, 0.3388], ["H", 0.1667, 0.6667, 0.3171], ["H", 0.3333, 0.0, 0.3171], ["H", 0.1667, 0.1667, 0.3171], ["H", 0.3333, 0.5, 0.3171], ["H", 0.5, 0.8333, 0.3171], ["H", 0.5, 0.3333, 0.3171], ["H", 0.6667, 0.6667, 0.3171], ["H", 0.8333, 0.0, 0.3171], ["H", 0.6667, 0.1667, 0.3171], ["H", 0.8333, 0.5, 0.3171], ["H", 0.0, 0.8333, 0.3171], ["H", 0.0, 0.3333, 0.3171], ["Si", 0.0015, 0.5092, 0.0001], ["Si", 0.1716, 0.8365, 0.9985], ["Si", 0.9999, 0.998, 0.9974], ["Si", 0.1619, 0.3382, 0.9981], ["Si", 0.3304, 0.6708, 0.9991], ["Si", 0.3386, 0.1711, 0.9999], ["Si", 0.4961, 0.4992, 0.9985], ["Si", 0.6653, 0.83, 0.9998], ["Si", 0.4998, 0.9981, 0.0105], ["Si", 0.6667, 0.3321, 0.9992], ["Si", 0.827, 0.662, 0.9987], ["Si", 0.8275, 0.1574, 0.0002], ["C", 0.1678, 0.6709, 0.0132], ["C", 0.3336, 0.002, 0.0137], ["C", 0.1668, 0.1686, 0.0106], ["C", 0.3307, 0.5019, 0.0116], ["C", 0.5003, 0.8316, 0.0138], ["C", 0.5024, 0.336, 0.0125], ["C", 0.6632, 0.6644, 0.0125], ["C", 0.8339, 0.9964, 0.0124], ["C", 0.6666, 0.1667, 0.0136], ["C", 0.8307, 0.4988, 0.0126], ["C", 0.9999, 0.8318, 0.0107], ["C", 0.9939, 0.333, 0.0116], ["Si", 0.1662, 0.6669, 0.0509], ["Si", 0.3321, 1.0, 0.0523], ["Si", 0.1666, 0.1675, 0.0499], ["Si", 0.3323, 0.5, 0.0502], ["Si", 0.5, 0.8316, 0.0522], ["Si", 0.5008, 0.335, 0.0506], ["Si", 0.6663, 0.666, 0.0506], ["Si", 0.8344, 0.999, 0.0507], ["Si", 0.6677, 0.168, 0.0523], ["Si", 0.8324, 0.5, 0.0507], ["Si", 0.9995, 0.8323, 0.0499], ["Si", 0.9992, 0.3332, 0.0504], ["C", 0.1667, 0.5, 0.0637], ["C", 0.3333, 0.8333, 0.0637], ["C", 0.1667, 1.0, 0.0637], ["C", 0.3333, 0.3333, 0.0637], ["C", 0.5, 0.6667, 0.0637], ["C", 0.5, 0.1667, 0.0637], ["C", 0.6667, 0.5, 0.0637], ["C", 0.8333, 0.8333, 0.0637], ["C", 0.6667, 1.0, 0.0637], ["C", 0.8333, 0.3333, 0.0637], ["C", 0.0, 0.6667, 0.0637], ["C", 0.0, 0.1667, 0.0637], ["Si", 0.1667, 0.5, 0.1022], ["Si", 0.3333, 0.8333, 0.1022], ["Si", 0.1667, 1.0, 0.1022], ["Si", 0.3333, 0.3333, 0.1022], ["Si", 0.5, 0.6667, 0.1022], ["Si", 0.5, 0.1667, 0.1022], ["Si", 0.6667, 0.5, 0.1022], ["Si", 0.8333, 0.8333, 0.1022], ["Si", 0.6667, 1.0, 0.1022], ["Si", 0.8333, 0.3333, 0.1022], ["Si", 0.0, 0.6667, 0.1022], ["Si", 0.0, 0.1667, 0.1022], ["C", 0.1667, 0.6667, 0.115], ["C", 0.3333, 0.0, 0.115], ["C", 0.1667, 0.1667, 0.115], ["C", 0.3333, 0.5, 0.115], ["C", 0.5, 0.8333, 0.115], ["C", 0.5, 0.3333, 0.115], ["C", 0.6667, 0.6667, 0.115], ["C", 0.8333, 0.0, 0.115], ["C", 0.6667, 0.1667, 0.115], ["C", 0.8333, 0.5, 0.115], ["C", 0.0, 0.8333, 0.115], ["C", 0.0, 0.3333, 0.115], ["Si", 0.1667, 0.6667, 0.1532], ["Si", 0.3333, 0.0, 0.1532], ["Si", 0.1667, 0.1667, 0.1532], ["Si", 0.3333, 0.5, 0.1532], ["Si", 0.5, 0.8333, 0.1532], ["Si", 0.5, 0.3333, 0.1532], ["Si", 0.6667, 0.6667, 0.1532], ["Si", 0.8333, 0.0, 0.1532], ["Si", 0.6667, 0.1667, 0.1532], ["Si", 0.8333, 0.5, 0.1532], ["Si", 0.0, 0.8333, 0.1532], ["Si", 0.0, 0.3333, 0.1532], ["C", 1.0, 0.5, 0.1659], ["C", 0.1667, 0.8333, 0.1659], ["C", 0.0, 0.0, 0.1659], ["C", 0.1667, 0.3333, 0.1659], ["C", 0.3333, 0.6667, 0.1659], ["C", 0.3333, 0.1667, 0.1659], ["C", 0.5, 0.5, 0.1659], ["C", 0.6667, 0.8333, 0.1659], ["C", 0.5, 1.0, 0.1659], ["C", 0.6667, 0.3333, 0.1659], ["C", 0.8333, 0.6667, 0.1659], ["C", 0.8333, 0.1667, 0.1659], ["Si", 1.0, 0.5, 0.2043], ["Si", 0.1667, 0.8333, 0.2043], ["Si", 0.0, 0.0, 0.2043], ["Si", 0.1667, 0.3333, 0.2043], ["Si", 0.3333, 0.6667, 0.2043], ["Si", 0.3333, 0.1667, 0.2043], ["Si", 0.5, 0.5, 0.2043], ["Si", 0.6667, 0.8333, 0.2043], ["Si", 0.5, 1.0, 0.2043], ["Si", 0.6667, 0.3333, 0.2043], ["Si", 0.8333, 0.6667, 0.2043], ["Si", 0.8333, 0.1667, 0.2043], ["C", 0.1667, 0.6667, 0.2171], ["C", 0.3333, 0.0, 0.2171], ["C", 0.1667, 0.1667, 0.2171], ["C", 0.3333, 0.5, 0.2171], ["C", 0.5, 0.8333, 0.2171], ["C", 0.5, 0.3333, 0.2171], ["C", 0.6667, 0.6667, 0.2171], ["C", 0.8333, 0.0, 0.2171], ["C", 0.6667, 0.1667, 0.2171], ["C", 0.8333, 0.5, 0.2171], ["C", 0.0, 0.8333, 0.2171], ["C", 0.0, 0.3333, 0.2171], ["H", 0.1667, 0.6667, 0.2388], ["H", 0.3333, 0.0, 0.2388], ["H", 0.1667, 0.1667, 0.2388], ["H", 0.3333, 0.5, 0.2388], ["H", 0.5, 0.8333, 0.2388], ["H", 0.5, 0.3333, 0.2388], ["H", 0.6667, 0.6667, 0.2388], ["H", 0.8333, 0.0, 0.2388], ["H", 0.6667, 0.1667, 0.2388], ["H", 0.8333, 0.5, 0.2388], ["H", 0.0, 0.8333, 0.2388], ["H", 0.0, 0.3333, 0.2388], ["O", 0.408, 0.067, 0.8397], ["O", 0.7156, 0.482, 0.7825], ["Ba", 0.8502, 0.6416, 0.701], ["O", 0.7977, 0.1319, 0.9674], ["O", 0.3606, 0.7357, 0.7196], ["Ba", 0.9857, 0.8532, 0.6248], ["O", 0.3406, 0.7023, 0.9672], ["O", 0.635, 0.3523, 0.7128], ["O", 0.0337, 0.917, 0.7052], ["O", 0.8559, 0.1266, 0.7148], ["La", 0.3652, 0.2309, 0.8703], ["O", 0.6259, 0.8974, 0.8437], ["O", 0.3332, 0.2355, 0.7827], ["O", 0.5171, 0.9951, 0.5895], ["O", 0.4992, 0.3892, 0.837], ["La", 0.7218, 0.7074, 0.7832], ["Ba", 0.6463, 0.8604, 0.7059], ["Ba", 0.6492, 0.6554, 0.8623], ["La", 0.8095, 0.4491, 0.6195], ["O", 0.0398, 0.6208, 0.6559], ["O", 0.8581, 0.1949, 0.5885], ["O", 0.3179, 0.1711, 0.5883], ["O", 0.0095, 0.5348, 0.9674], ["O", 0.9194, 0.3519, 0.8467], ["La", 0.0385, 0.0967, 0.6781], ["O", 0.739, 0.7254, 0.9111], ["Ba", 0.8545, 0.105, 0.8183], ["O", 0.4636, 0.6482, 0.7945], ["O", 0.0152, 0.508, 0.5904], ["O", 0.0162, 0.5423, 0.7272], ["O", 0.6758, 0.8422, 0.5904], ["La", 0.4648, 0.0352, 0.9473], ["Ba", 0.2108, 0.5011, 0.6851], ["O", 0.3602, 0.1663, 0.9674], ["O", 0.4312, 0.4209, 0.8994], ["O", 0.2482, 0.299, 0.7055], ["Ba", 0.8016, 0.3133, 0.7481], ["La", 0.2071, 0.6188, 0.7556], ["O", 0.2276, 0.1039, 0.65], ["La", 0.0962, 0.3727, 0.872], ["Ba", 0.1824, 0.298, 0.6107], ["Ba", 0.2381, 0.8635, 0.6894], ["O", 0.479, 0.4781, 0.5888], ["O", 0.1574, 0.7103, 0.7982], ["O", 0.1458, 0.3463, 0.9653], ["La", 0.4199, 0.0889, 0.6191], ["Ba", 0.1133, 0.9277, 0.8139], ["La", 0.2933, 0.4035, 0.8092], ["O", 0.8345, 0.4552, 0.9135], ["La", 0.7345, 0.0418, 0.6215], ["La", 0.8023, 0.9502, 0.933], ["O", 0.873, 0.6927, 0.8267], ["O", 0.7395, 0.2336, 0.797], ["O", 0.6685, 0.3095, 0.966], ["O", 0.917, 0.9438, 0.7864], ["Ba", 0.828, 0.3015, 0.6814], ["O", 0.3463, 0.6451, 0.5885], ["O", 0.3723, 0.5209, 0.647], ["Ba", 0.4492, 0.6548, 0.9307], ["O", 0.9748, 0.2057, 0.908], ["O", 0.205, 0.8658, 0.9662], ["O", 0.3669, 0.8826, 0.6463], ["O", 0.8197, 0.6508, 0.5915], ["O", 0.8092, 0.6445, 0.966], ["O", 0.7899, 0.9139, 0.654], ["O", 0.651, 0.8235, 0.9671], ["O", 0.1294, 0.3887, 0.7754], ["La", 0.5318, 0.2459, 0.8053], ["O", 0.1555, 0.2281, 0.8463], ["Ba", 0.216, 0.215, 0.9357], ["La", 0.5826, 0.6417, 0.6218], ["O", 0.6415, 0.3124, 0.5888], ["O", 0.5903, 0.9598, 0.9184], ["O", 0.003, 0.0255, 0.5903], ["O", 0.6801, 0.6857, 0.7371], ["La", 0.6378, 0.4634, 0.9324], ["O", 0.1819, 0.8405, 0.5917], ["O", 0.6979, 0.5431, 0.6489], ["O", 0.4483, 0.1436, 0.909], ["La", 0.2202, 0.6823, 0.6211], ["O", 0.6572, 0.2095, 0.6423], ["O", 0.4878, 0.4894, 0.9654], ["Ba", 0.0049, 0.7292, 0.9337], ["La", 0.914, 0.3365, 0.9416], ["Ba", 0.6384, 0.1115, 0.877], ["O", 0.9955, 0.9956, 0.964], ["Ba", 0.461, 0.3333, 0.671], ["O", 0.292, 0.5687, 0.8474], ["La", 0.914, 0.515, 0.8135], ["Ba", 0.476, 0.4132, 0.7407], ["O", 0.0071, 0.2655, 0.6527], ["La", 0.4021, 0.7796, 0.8251], ["Ba", 0.0633, 0.1296, 0.7472]]}, "definitions": "The barrier for holes is the channel's valence edge less the insulator's, and that for electrons is the insulator's conduction edge less the channel's. By our own rule, the glass's valence edge passes over one filled level for every 20 anions, which in oxides usually puts it 0.2 to 0.7 eV under the highest, and with nitrogen can put it further. Its conduction edge passes over up to as many empty levels that are spread over fewer than ten atoms.", "run_times": ["r²SCAN and HSE06 on the channel's crystal (8 atoms): 8 s on 16 vCPUs (Intel Xeon).", "melt, quench and vibrations of the glass with PET-MAD, 6 runs (90 atoms): 2,168 to 2,321 s each on 4 vCPUs (AMD EPYC).", "r²SCAN relaxation of the glass in the DFT code, 6 runs (90 atoms): 273 to 904 s each on 16 vCPUs (AMD EPYC, Intel Xeon).", "levels of the glass in the DFT code, once with HSE06 and twice with dielectric-dependent PBE0, 6 runs (90 atoms): 292 to 607 s each on 16 vCPUs (AMD EPYC, Intel Xeon).", "melt and quench of the insulator on the channel with PET-MAD, 10 runs (261 atoms): 976 to 1,851 s each on 16 vCPUs (AMD EPYC).", "r²SCAN relaxation of the stack in the DFT code, 10 runs (357 atoms): 271 to 457 s each on 16 vCPUs (AMD EPYC, Intel Xeon)."]}